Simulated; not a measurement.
{"formula": "Ho5Tl3", "space_group": "I4/mcm", "property": "relaxed structure and formation energy", "method": {"name": "r²SCAN", "program": "our DFT code", "known_error": "On compounds of trivalent lanthanides with 4f in the core in our tests, it missed measured volumes by 1.5% and five formation enthalpies by 0.1 eV per atom on average. Its competing phases and elements may have used any of our builds. Put on one zero, their energies agreed within 0.13 meV per atom in nine of ten, but about one magnetic run in fifty ended in another state."}, "notes": ["A learned potential took the relaxation's first steps, and DFT finished it. No distortion of lower symmetry was looked for, except any that an order of spins or orbitals brings, so the crystal may be unstable against one.", "The values with spin–orbit coupling rest on a further run, with no atom moved. All the others leave it out. In our tests on six compounds, our DFT code and VASP differed by 0.01 eV per atom on average in the coupling's effect on the formation energy. The coupling's change in the states at the Fermi level is from a coarse mesh of k-points, which in our tests left it up to 0.06 per eV per atom off.", "The hull is built from a list of measured and predicted phases of these elements, in the same method. Most of those were relaxed by a learned potential and then loosely by DFT, which in a few left the potential's cell as it was.", "The states at the Fermi level are averaged over about 0.1 eV.", "A label such as Ho1 counts that element's sites, in the structure's order.", "Ho is calculated as trivalent, with its 4f electrons held in the core, so their moment and levels are left out. Its PAW file is pslibrary's, regenerated with an added f projector that was set by agreement with VASP.", "Its values with spin–orbit coupling are our DFT code's without it, plus the changes that VASP finds in r²SCAN, since our DFT code can't add it with our PAW files that hold 4f electrons in the core."], "values": {"formation_energy_eV_per_atom": -0.411, "energy_above_hull_meV_per_atom": 30, "band_gap_eV": 0.0, "states_at_fermi_level_per_eV_per_atom": 0.48, "unenhanced_sommerfeld_coefficient_mJ_per_K2_per_mol_of_atoms": 1.14, "density_g_per_cm3": 10.58, "volume_Å3_per_atom": 28.2, "magnetic_order_without_4f_moments": "none", "formation_energy_with_spin_orbit_eV_per_atom": -0.448, "band_gap_with_spin_orbit_eV": 0.0, "states_at_fermi_level_with_spin_orbit_per_eV_per_atom": 0.49, "dimensions_of_bonding": 3, "is_polar": false, "nearest_neighbours_Å": {"Tl–Tl": 3.04, "Ho–Tl": 3.1}, "neighbours": {"Ho1": "6 Tl (4 at 3.10 and 2 at 3.55 Å) and 8 Ho at 3.68 Å", "Ho2": "5 Tl (1 at 3.15, 2 at 3.19 and 2 at 3.31 Å) and 6 Ho at 3.46 to 3.81 Å", "Tl1": "10 Ho (8 at 3.31 and 2 at 3.55 Å)", "Tl2": "1 Tl at 3.04 Å and 8 Ho (2 at 3.10, 2 at 3.15 and 4 at 3.19 Å)"}, "lowest_mixture_of_other_formulas": [{"formula": "Ho3Tl2", "space_group": "I4/mcm", "share_of_atoms": 0.938, "formation_energy_eV_per_atom": -0.47, "structure_is_by_analogy": true}, {"formula": "Ho", "share_of_atoms": 0.062}], "energy_above_that_mixture_meV_per_atom": 30}, "structure": {"cell": {"a": 7.97, "c": 14.207}, "sites": [["Ho", "4c", 0, 0, 0], ["Ho", "16l", 0.1609, 0.6609, 0.1509], ["Tl", "4a", 0, 0, 0.25], ["Tl", "8h", 0.3651, 0.8651, 0]], "relaxed_in": "r²SCAN", "before_relaxation": {"source": "a calculated one from the Materials Project", "space_group": "I4/mcm", "cell": {"a": 8.01, "c": 14.361}, "sites": [["Ho", "4c", 0, 0, 0], ["Ho", "16l", 0.1608, 0.6608, 0.1514], ["Tl", "4a", 0, 0, 0.25], ["Tl", "8h", 0.3648, 0.8648, 0]]}}, "notes_on_the_results": {"notes": ["The formation energy is relative to hcp Ho (with weak ferromagnetic 5d moments in r²SCAN; another order or stacking of that metal may lie slightly lower) and hcp Tl.", "Another structure of this formula, one from the Materials Project in space group P6_3/mcm, lies 18 meV per atom below the crystal. That structure has a formation energy of −0.429 eV per atom and 28.4 Å³ per atom, and is listed with 16 atoms in its primitive cell. On its own mesh of k-points, that structure's gap is zero in r²SCAN. The Materials Project or the COD lists a sample in that space group.", "Formation energies here have false steps from one lanthanide to the next. The energy above the hull mostly cancels these steps. These calculations overstate the lanthanides' contraction.", "No lower state came from starting with parallel or opposed spins.", "Its lanthanide's own metal may have a lower magnetic order or stacking than we have counted, which could raise the energy above the hull slightly.", "In r²SCAN the crystal came out without moments, but a metal with much Ho can have a lower state with weak 5d moments, as the element has. Its formation energy, and any height above the hull, would then be slightly too high."]}, "run_times": {"relaxation_and_ground_state": ["The learned potential PET-OMat, first guess at the structure, which DFT may not use (16 atoms): 9 s on 4 vCPUs (AMD EPYC).", "Our DFT code, r²SCAN single point, 8 runs (16 atoms): from 14 s (75 k-points, light settings) to 61 s (75 k-points, spin-polarised, light settings) on 4 vCPUs (AMD EPYC), summing to 4.9 min.", "Our DFT code, r²SCAN single point, 3 runs (16 atoms, 75 k-points, spin-polarised, light settings): 16 to 27 s each on 16 vCPUs (AMD EPYC), summing to 61 s.", "Our DFT code, r²SCAN relaxation (16 atoms, 5×5×5 k-mesh, 6 steps): 15 s on 16 vCPUs (AMD EPYC).", "Our DFT code, r²SCAN single point with band energies (16 atoms, 5×5×5 k-mesh, bands at 61 k-points): 22 s on 16 vCPUs (AMD EPYC)."]}}